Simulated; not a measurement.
{"material": "amorphous Mg₂Ta₂O₇ on GaN", "family": "amorphous insulators on GaN and silicon carbide", "design": {"channel": "GaN", "host": "Mg", "guest": "Ta", "share": 0.5, "nitrogen": 0}, "what": "one periodic stack of amorphous Mg₂Ta₂O₇ and GaN(0001), with two interfaces", "formula": "Ga120Mg20Ta20H18N120O79", "method": "Quenched from the melt with the learned potential PET-MAD, and partly relaxed in r²SCAN with the channel's inner planes held. The barriers use this stack's line-up, HSE06 edges for the channel, and dielectric-dependent PBE0 edges for the vibrating glass. The channel is two mirrored halves, whose backs are capped with hydrogen and face each other across a gap.", "check_against_measurements": {"summary": "Barriers for holes were compared with 18 photoemission values from three groups, mostly of simple oxides on GaN. A change of insulator within one group's values was 0.63 eV off, against 1.03 eV for predicting no change, but among the metal oxides alone it was hardly better than predicting no change. Barriers for electrons failed the same check (1.6 eV off, no better than no change), and oxynitrides, the interface's own dipole and the other properties are unchecked.", "properties": {"barrier for holes": {"bar": "missed, with an error in a change of 0.63 eV, where 0.5 was allowed and predicting no change gives 1.03", "least_change_taken_as_resolved": "0.65 eV"}}, "failed": {"barrier for electrons": "an error in a change of 1.63 eV, against a bar of 0.50 and 1.60 for predicting no change"}}, "known_limit": "Against 12 measured cases on GaN and SiC, ten of this method's conduction edges were within about 0.8 eV, as often high as low. MgO's was about 3 eV too low, and that of an oxide of Al and Ti 1.5 eV too high. So a change in the barrier for electrons between insulators was no better than predicting none.", "caveats": ["By our own rule, a cell is partly crystallised if its cations' strongest Bragg peak is over half a perfect crystal's. Glassy ones have 0.15 to 0.4 of it, and some lie between.", "The hybrid's gaps of these glasses can miss those of real films by about 2 eV either way. Silica's is 9.9 eV against a measured 8.9 (Afanas'ev and Stesmans, 2000), and MgO's barriers on GaN are 2.3 eV for holes and 0.1 for electrons, against a measured 1.2 and 2.8 (Supardan and colleagues, 2019)."], "against_photoemission": "This very pair wasn't compared. In the check's MgO on GaN, the insulator's conduction edge over the channel's valence edge is 2.91 eV below one group's measured value, and the barrier for holes is 1.12 eV above one group's measured value. In the check's Ta₂O₅ on GaN, the insulator's conduction edge over the channel's valence edge is 0.78 eV above one group's measured value, and the barrier for holes is 0.44 eV above one group's measured value. This design may miss by another amount.", "quench_ps": 13.8, "partly_crystallised": false, "strongest_bragg_peak_of_the_cations": 0.315, "barriers_ev": {"electrons": 2.118, "holes": 1.019}, "r2scan_gap_at_one_k_point_ev": 2.375, "largest_force_left_ev_angstrom": 0.336, "structure_from_learned_potential": {"lattice_angstrom": [[9.567, 5.524, 0.0], [-9.567, 5.524, 0.0], [0.0, 0.0, 46.578]], "sites_fractional": [["Ga", 0.0059, 0.5043, 0.601], ["Ga", 0.1674, 0.8317, 0.6036], ["Ga", 0.0051, 0.002, 0.6021], ["Ga", 0.1714, 0.3353, 0.6017], ["Ga", 0.3333, 0.6678, 0.6023], ["Ga", 0.3368, 0.1682, 0.6021], ["Ga", 0.5028, 0.5021, 0.6021], ["Ga", 0.6681, 0.833, 0.6013], ["Ga", 0.5049, 0.0048, 0.603], ["Ga", 0.6668, 0.3341, 0.5999], ["Ga", 0.8341, 0.6698, 0.6022], ["Ga", 0.8363, 0.1691, 0.6009], ["N", 0.1706, 0.6708, 0.5875], ["N", 0.3346, 0.9999, 0.5894], ["N", 0.1701, 0.168, 0.5882], ["N", 0.3367, 0.5025, 0.5886], ["N", 0.5013, 0.836, 0.5894], ["N", 0.5001, 0.3347, 0.588], ["N", 0.6678, 0.6662, 0.5877], ["N", 0.8371, 0.0011, 0.5891], ["N", 0.6691, 0.1685, 0.5875], ["N", 0.8353, 0.5023, 0.5885], ["N", 0.0024, 0.8344, 0.5889], ["N", 0.0048, 0.3355, 0.5887], ["Ga", 0.1676, 0.6679, 0.5463], ["Ga", 0.3333, 0.9996, 0.5472], ["Ga", 0.1672, 0.1667, 0.5465], ["Ga", 0.334, 0.5005, 0.5466], ["Ga", 0.4998, 0.8337, 0.547], ["Ga", 0.4995, 0.3335, 0.5462], ["Ga", 0.6668, 0.6662, 0.5463], ["Ga", 0.8341, 0.9999, 0.5467], ["Ga", 0.6665, 0.1665, 0.546], ["Ga", 0.8338, 0.5007, 0.5465], ["Ga", 0.0007, 0.8333, 0.5469], ["Ga", 0.001, 0.3339, 0.5465], ["N", 0.0, 0.5, 0.5329], ["N", 0.1667, 0.8333, 0.5329], ["N", 0.0, 0.0, 0.5329], ["N", 0.1667, 0.3333, 0.5329], ["N", 0.3333, 0.6667, 0.5329], ["N", 0.3333, 0.1667, 0.5329], ["N", 0.5, 0.5, 0.5329], ["N", 0.6667, 0.8333, 0.5329], ["N", 0.5, 0.0, 0.5329], ["N", 0.6667, 0.3333, 0.5329], ["N", 0.8333, 0.6667, 0.5329], ["N", 0.8333, 0.1667, 0.5329], ["Ga", 0.0, 0.5, 0.4909], ["Ga", 0.1667, 0.8333, 0.4909], ["Ga", 0.0, 0.0, 0.4909], ["Ga", 0.1667, 0.3333, 0.4909], ["Ga", 0.3333, 0.6667, 0.4909], ["Ga", 0.3333, 0.1667, 0.4909], ["Ga", 0.5, 0.5, 0.4909], ["Ga", 0.6667, 0.8333, 0.4909], ["Ga", 0.5, 0.0, 0.4909], ["Ga", 0.6667, 0.3333, 0.4909], ["Ga", 0.8333, 0.6667, 0.4909], ["Ga", 0.8333, 0.1667, 0.4909], ["N", 0.1667, 0.6667, 0.4771], ["N", 0.3333, 1.0, 0.4771], ["N", 0.1667, 0.1667, 0.4771], ["N", 0.3333, 0.5, 0.4771], ["N", 0.5, 0.8333, 0.4771], ["N", 0.5, 0.3333, 0.4771], ["N", 0.6667, 0.6667, 0.4771], ["N", 0.8333, 1.0, 0.4771], ["N", 0.6667, 0.1667, 0.4771], ["N", 0.8333, 0.5, 0.4771], ["N", 0.0, 0.8333, 0.4771], ["N", 1.0, 0.3333, 0.4771], ["Ga", 0.1667, 0.6667, 0.4351], ["Ga", 0.3333, 1.0, 0.4351], ["Ga", 0.1667, 0.1667, 0.4351], ["Ga", 0.3333, 0.5, 0.4351], ["Ga", 0.5, 0.8333, 0.4351], ["Ga", 0.5, 0.3333, 0.4351], ["Ga", 0.6667, 0.6667, 0.4351], ["Ga", 0.8333, 1.0, 0.4351], ["Ga", 0.6667, 0.1667, 0.4351], ["Ga", 0.8333, 0.5, 0.4351], ["Ga", 0.0, 0.8333, 0.4351], ["Ga", 1.0, 0.3333, 0.4351], ["N", 0.0, 0.5, 0.4214], ["N", 0.1667, 0.8333, 0.4214], ["N", 0.0, 0.0, 0.4214], ["N", 0.1667, 0.3333, 0.4214], ["N", 0.3333, 0.6667, 0.4214], ["N", 0.3333, 0.1667, 0.4214], ["N", 0.5, 0.5, 0.4214], ["N", 0.6667, 0.8333, 0.4214], ["N", 0.5, 0.0, 0.4214], ["N", 0.6667, 0.3333, 0.4214], ["N", 0.8333, 0.6667, 0.4214], ["N", 0.8333, 0.1667, 0.4214], ["Ga", 0.0, 0.5, 0.3793], ["Ga", 0.1667, 0.8333, 0.3793], ["Ga", 0.0, 0.0, 0.3793], ["Ga", 0.1667, 0.3333, 0.3793], ["Ga", 0.3333, 0.6667, 0.3793], ["Ga", 0.3333, 0.1667, 0.3793], ["Ga", 0.5, 0.5, 0.3793], ["Ga", 0.6667, 0.8333, 0.3793], ["Ga", 0.5, 0.0, 0.3793], ["Ga", 0.6667, 0.3333, 0.3793], ["Ga", 0.8333, 0.6667, 0.3793], ["Ga", 0.8333, 0.1667, 0.3793], ["N", 0.1667, 0.6667, 0.3656], ["N", 0.3333, 1.0, 0.3656], ["N", 0.1667, 0.1667, 0.3656], ["N", 0.3333, 0.5, 0.3656], ["N", 0.5, 0.8333, 0.3656], ["N", 0.5, 0.3333, 0.3656], ["N", 0.6667, 0.6667, 0.3656], ["N", 0.8333, 1.0, 0.3656], ["N", 0.6667, 0.1667, 0.3656], ["N", 0.8333, 0.5, 0.3656], ["N", 0.0, 0.8333, 0.3656], ["N", 1.0, 0.3333, 0.3656], ["H", 0.3333, 1.0, 0.3437], ["H", 0.1667, 0.1667, 0.3437], ["H", 0.3333, 0.5, 0.3437], ["H", 0.5, 0.8333, 0.3437], ["H", 0.6667, 0.6667, 0.3437], ["H", 0.6667, 0.1667, 0.3437], ["H", 0.8333, 0.5, 0.3437], ["H", 0.0, 0.8333, 0.3437], ["H", 1.0, 0.3333, 0.3437], ["Ga", 0.9983, 0.4978, 0.0006], ["Ga", 0.1702, 0.8298, 0.9997], ["Ga", 0.0029, 0.9985, 0.0005], ["Ga", 0.1661, 0.3329, 0.0012], ["Ga", 0.3306, 0.6669, 0.0008], ["Ga", 0.3343, 0.1668, 0.9993], ["Ga", 0.5002, 0.5018, 0.0023], ["Ga", 0.6658, 0.8358, 0.0017], ["Ga", 0.5018, 0.0, 0.0001], ["Ga", 0.6649, 0.334, 1.0], ["Ga", 0.8313, 0.6661, 0.9994], ["Ga", 0.8337, 0.1673, 0.0011], ["N", 0.1628, 0.6636, 0.0151], ["N", 0.3342, 0.0002, 0.0127], ["N", 0.1683, 0.1652, 0.0138], ["N", 0.3324, 0.4997, 0.0138], ["N", 0.4977, 0.8323, 0.0146], ["N", 0.4986, 0.3333, 0.0142], ["N", 0.6672, 0.6685, 0.0142], ["N", 0.8366, 0.0007, 0.0141], ["N", 0.6678, 0.1692, 0.0137], ["N", 0.8321, 0.5003, 0.0134], ["N", 0.0013, 0.8316, 0.0129], ["N", 0.9993, 0.3333, 0.0144], ["Ga", 0.166, 0.6663, 0.0562], ["Ga", 0.3334, 0.0, 0.0553], ["Ga", 0.1672, 0.1663, 0.0558], ["Ga", 0.3331, 0.5002, 0.056], ["Ga", 0.4994, 0.8331, 0.0561], ["Ga", 0.4998, 0.3328, 0.0559], ["Ga", 0.6673, 0.6671, 0.0561], ["Ga", 0.8342, 0.0003, 0.056], ["Ga", 0.6668, 0.1672, 0.0557], ["Ga", 0.8333, 0.5002, 0.0555], ["Ga", 0.0004, 0.8329, 0.0554], ["Ga", 0.9999, 0.3337, 0.0561], ["N", 0.0, 0.5, 0.0695], ["N", 0.1667, 0.8333, 0.0695], ["N", 0.0, 0.0, 0.0695], ["N", 0.1667, 0.3333, 0.0695], ["N", 0.3333, 0.6667, 0.0695], ["N", 0.3333, 0.1667, 0.0695], ["N", 0.5, 0.5, 0.0695], ["N", 0.6667, 0.8333, 0.0695], ["N", 0.5, 0.0, 0.0695], ["N", 0.6667, 0.3333, 0.0695], ["N", 0.8333, 0.6667, 0.0695], ["N", 0.8333, 0.1667, 0.0695], ["Ga", 0.0, 0.5, 0.1115], ["Ga", 0.1667, 0.8333, 0.1115], ["Ga", 0.0, 0.0, 0.1115], ["Ga", 0.1667, 0.3333, 0.1115], ["Ga", 0.3333, 0.6667, 0.1115], ["Ga", 0.3333, 0.1667, 0.1115], ["Ga", 0.5, 0.5, 0.1115], ["Ga", 0.6667, 0.8333, 0.1115], ["Ga", 0.5, 0.0, 0.1115], ["Ga", 0.6667, 0.3333, 0.1115], ["Ga", 0.8333, 0.6667, 0.1115], ["Ga", 0.8333, 0.1667, 0.1115], ["N", 0.1667, 0.6667, 0.1253], ["N", 0.3333, 1.0, 0.1253], ["N", 0.1667, 0.1667, 0.1253], ["N", 0.3333, 0.5, 0.1253], ["N", 0.5, 0.8333, 0.1253], ["N", 0.5, 0.3333, 0.1253], ["N", 0.6667, 0.6667, 0.1253], ["N", 0.8333, 1.0, 0.1253], ["N", 0.6667, 0.1667, 0.1253], ["N", 0.8333, 0.5, 0.1253], ["N", 0.0, 0.8333, 0.1253], ["N", 1.0, 0.3333, 0.1253], ["Ga", 0.1667, 0.6667, 0.1673], ["Ga", 0.3333, 1.0, 0.1673], ["Ga", 0.1667, 0.1667, 0.1673], ["Ga", 0.3333, 0.5, 0.1673], ["Ga", 0.5, 0.8333, 0.1673], ["Ga", 0.5, 0.3333, 0.1673], ["Ga", 0.6667, 0.6667, 0.1673], ["Ga", 0.8333, 1.0, 0.1673], ["Ga", 0.6667, 0.1667, 0.1673], ["Ga", 0.8333, 0.5, 0.1673], ["Ga", 0.0, 0.8333, 0.1673], ["Ga", 1.0, 0.3333, 0.1673], ["N", 0.0, 0.5, 0.181], ["N", 0.1667, 0.8333, 0.181], ["N", 0.0, 0.0, 0.181], ["N", 0.1667, 0.3333, 0.181], ["N", 0.3333, 0.6667, 0.181], ["N", 0.3333, 0.1667, 0.181], ["N", 0.5, 0.5, 0.181], ["N", 0.6667, 0.8333, 0.181], ["N", 0.5, 0.0, 0.181], ["N", 0.6667, 0.3333, 0.181], ["N", 0.8333, 0.6667, 0.181], ["N", 0.8333, 0.1667, 0.181], ["Ga", 0.0, 0.5, 0.223], ["Ga", 0.1667, 0.8333, 0.223], ["Ga", 0.0, 0.0, 0.223], ["Ga", 0.1667, 0.3333, 0.223], ["Ga", 0.3333, 0.6667, 0.223], ["Ga", 0.3333, 0.1667, 0.223], ["Ga", 0.5, 0.5, 0.223], ["Ga", 0.6667, 0.8333, 0.223], ["Ga", 0.5, 0.0, 0.223], ["Ga", 0.6667, 0.3333, 0.223], ["Ga", 0.8333, 0.6667, 0.223], ["Ga", 0.8333, 0.1667, 0.223], ["N", 0.1667, 0.6667, 0.2368], ["N", 0.3333, 1.0, 0.2368], ["N", 0.1667, 0.1667, 0.2368], ["N", 0.3333, 0.5, 0.2368], ["N", 0.5, 0.8333, 0.2368], ["N", 0.5, 0.3333, 0.2368], ["N", 0.6667, 0.6667, 0.2368], ["N", 0.8333, 1.0, 0.2368], ["N", 0.6667, 0.1667, 0.2368], ["N", 0.8333, 0.5, 0.2368], ["N", 0.0, 0.8333, 0.2368], ["N", 1.0, 0.3333, 0.2368], ["H", 0.3333, 1.0, 0.2587], ["H", 0.1667, 0.1667, 0.2587], ["H", 0.3333, 0.5, 0.2587], ["H", 0.5, 0.8333, 0.2587], ["H", 0.6667, 0.6667, 0.2587], ["H", 0.6667, 0.1667, 0.2587], ["H", 0.8333, 0.5, 0.2587], ["H", 0.0, 0.8333, 0.2587], ["H", 1.0, 0.3333, 0.2587], ["O", 0.1668, 0.9238, 0.8333], ["Ta", 0.1682, 0.1724, 0.6655], ["Ta", 0.8286, 0.0649, 0.7646], ["Ta", 0.22, 0.0022, 0.7289], ["Ta", 0.1655, 0.6456, 0.6683], ["O", 0.5202, 0.0377, 0.6423], ["O", 0.2229, 0.4009, 0.7488], ["O", 0.0011, 0.6643, 0.9191], ["O", 0.4097, 0.5614, 0.8681], ["O", 0.0279, 0.4896, 0.7369], ["O", 0.1896, 0.3211, 0.6413], ["Mg", 0.3422, 0.5087, 0.6661], ["O", 0.5334, 0.0015, 0.9619], ["O", 0.1496, 0.3814, 0.8483], ["Ta", 0.6916, 0.3623, 0.8253], ["Mg", 0.3769, 0.7291, 0.8835], ["Mg", 0.0703, 0.339, 0.7186], ["O", 0.6757, 0.0465, 0.693], ["O", 0.8183, 0.1726, 0.6399], ["Ta", 0.5524, 0.5194, 0.8825], ["O", 0.7101, 0.5206, 0.8008], ["O", 0.6027, 0.2135, 0.8544], ["O", 0.347, 0.3257, 0.6852], ["O", 0.1326, 0.298, 0.9627], ["O", 0.6937, 0.9584, 0.7974], ["Mg", 0.8528, 0.0233, 0.7044], ["O", 0.301, 0.6385, 0.6411], ["O", 0.2883, 0.6544, 0.963], ["O", 0.3603, 0.1952, 0.9594], ["O", 0.3964, 0.4557, 0.8055], ["O", 0.9553, 0.1787, 0.7927], ["Ta", 0.2884, 0.5433, 0.8285], ["O", 0.5251, 0.1928, 0.6862], ["Mg", 0.4541, 0.7929, 0.7107], ["O", 0.532, 0.849, 0.9099], ["O", 0.9374, 0.8965, 0.7962], ["O", 0.6556, 0.3582, 0.9607], ["O", 0.6676, 0.7107, 0.7724], ["O", 0.5165, 0.6725, 0.6889], ["O", 0.2688, 0.6823, 0.8464], ["Mg", 0.8204, 0.5082, 0.9369], ["O", 0.7417, 0.0399, 0.8586], ["Ta", 0.5124, 0.3408, 0.6684], ["Mg", 0.3011, 0.8666, 0.8345], ["Mg", 0.0053, 0.8166, 0.9429], ["O", 0.6241, 0.9867, 0.7496], ["O", 0.4229, 0.9256, 0.8687], ["O", 0.6651, 0.8422, 0.9621], ["O", 0.2197, 0.1539, 0.7456], ["Ta", 0.4948, 0.356, 0.9405], ["O", 0.5137, 0.5109, 0.9613], ["O", 0.986, 0.4907, 0.9599], ["Ta", 0.1404, 0.6347, 0.9388], ["Ta", 0.6011, 0.6135, 0.8053], ["O", 0.2255, 0.1815, 0.8015], ["O", 0.6644, 0.5064, 0.684], ["O", 0.3856, 0.7326, 0.75], ["Mg", 0.7862, 0.9273, 0.8294], ["O", 0.4793, 0.3811, 0.7569], ["O", 0.6233, 0.2584, 0.7934], ["O", 0.6591, 0.3387, 0.6401], ["O", 0.9794, 0.0337, 0.8484], ["Mg", 0.6692, 0.6922, 0.9426], ["Ta", 0.6485, 0.9766, 0.9359], ["Mg", 0.8768, 0.7846, 0.7586], ["Ta", 0.0846, 0.016, 0.8188], ["O", 0.1852, 0.0084, 0.6876], ["O", 0.1695, 0.8266, 0.6435], ["O", 0.8261, 0.5928, 0.7421], ["O", 0.832, 0.6759, 0.6422], ["O", 0.6389, 0.431, 0.9109], ["O", 0.4032, 0.9176, 0.7986], ["O", 0.0135, 0.5309, 0.6395], ["Ta", 0.8761, 0.4861, 0.7199], ["O", 0.3913, 0.0186, 0.7334], ["O", 0.819, 0.3537, 0.6838], ["O", 0.6631, 0.8034, 0.6397], ["O", 0.0802, 0.8481, 0.7453], ["O", 0.1641, 0.508, 0.7983], ["O", 0.3492, 0.1792, 0.6425], ["Mg", 0.9164, 0.0942, 0.8803], ["O", 0.2134, 0.5838, 0.9072], ["O", 0.9913, 0.6356, 0.6877], ["O", 0.1618, 0.8084, 0.9601], ["O", 0.6853, 0.7275, 0.8361], ["Mg", 0.342, 0.9832, 0.6648], ["O", 0.5063, 0.4987, 0.6424], ["Ta", 0.6747, 0.6944, 0.6686], ["O", 0.8399, 0.1497, 0.9611], ["Mg", 0.2062, 0.5668, 0.7583], ["O", 0.8245, 0.674, 0.9594], ["O", 0.4625, 0.7017, 0.807], ["O", 0.3935, 0.3848, 0.9079], ["Mg", 0.0036, 0.8307, 0.666], ["O", 0.1803, 0.508, 0.689], ["Mg", 0.8406, 0.5093, 0.6573], ["Ta", 0.3064, 0.3197, 0.7706], ["O", 0.8317, 0.8359, 0.6869], ["O", 0.8318, 0.0083, 0.9177], ["O", 0.8713, 0.9504, 0.7429], ["Mg", 0.2216, 0.4131, 0.8904], ["O", 0.066, 0.2326, 0.9057], ["O", 0.8848, 0.1904, 0.7338], ["O", 0.8687, 0.3937, 0.8287], ["O", 0.0462, 0.1754, 0.692], ["Mg", 0.0014, 0.3395, 0.8164], ["Ta", 0.994, 0.1479, 0.9417], ["Mg", 0.664, 0.4146, 0.7638], ["O", 0.7195, 0.325, 0.735], ["Mg", 0.5962, 0.1264, 0.7289], ["O", 0.0421, 0.0157, 0.6419], ["Ta", 0.5038, 0.8543, 0.7806], ["Ta", 0.69, 0.174, 0.6653], ["O", 0.6663, 0.1345, 0.9111], ["Ta", 0.6036, 0.0703, 0.8739], ["O", 0.3108, 0.8086, 0.6873], ["O", 0.603, 0.4538, 0.8506], ["O", 0.0169, 0.9993, 0.9585], ["O", 0.6696, 0.6801, 0.9014]]}, "structure_after_r2scan": {"lattice_angstrom": [[9.567, 5.524, 0.0], [-9.567, 5.524, 0.0], [0.0, 0.0, 46.578]], "sites_fractional": [["Ga", 0.0041, 0.5039, 0.6021], ["Ga", 0.1645, 0.8309, 0.6031], ["Ga", 0.0042, 0.0031, 0.6026], ["Ga", 0.1689, 0.3341, 0.6031], ["Ga", 0.3317, 0.6685, 0.6029], ["Ga", 0.3348, 0.1689, 0.6019], ["Ga", 0.5014, 0.5025, 0.6023], ["Ga", 0.6668, 0.8321, 0.6015], ["Ga", 0.504, 0.0037, 0.6029], ["Ga", 0.6654, 0.3339, 0.6005], ["Ga", 0.8322, 0.6678, 0.6024], ["Ga", 0.8331, 0.1686, 0.6016], ["N", 0.1682, 0.6695, 0.5877], ["N", 0.3336, 0.0001, 0.5896], ["N", 0.1685, 0.1687, 0.5884], ["N", 0.3339, 0.5017, 0.5893], ["N", 0.5002, 0.8352, 0.5893], ["N", 0.4992, 0.3353, 0.5881], ["N", 0.6667, 0.6656, 0.5877], ["N", 0.8359, 0.0015, 0.5894], ["N", 0.6671, 0.1683, 0.5876], ["N", 0.8344, 0.5012, 0.5887], ["N", 0.0, 0.8349, 0.589], ["N", 0.0028, 0.3348, 0.5894], ["Ga", 0.1671, 0.6674, 0.5465], ["Ga", 0.3333, 0.9997, 0.5473], ["Ga", 0.1669, 0.1671, 0.5467], ["Ga", 0.3334, 0.5003, 0.5471], ["Ga", 0.4995, 0.8335, 0.5471], ["Ga", 0.4997, 0.3338, 0.5464], ["Ga", 0.6667, 0.6661, 0.5464], ["Ga", 0.834, 0.0001, 0.547], ["Ga", 0.6663, 0.1666, 0.5463], ["Ga", 0.8338, 0.5006, 0.5468], ["Ga", 0.0002, 0.8334, 0.547], ["Ga", 0.0009, 0.3339, 0.5471], ["N", 0.0, 0.5, 0.5329], ["N", 0.1667, 0.8333, 0.5329], ["N", 0.0, 0.0, 0.5329], ["N", 0.1667, 0.3333, 0.5329], ["N", 0.3333, 0.6667, 0.5329], ["N", 0.3333, 0.1667, 0.5329], ["N", 0.5, 0.5, 0.5329], ["N", 0.6667, 0.8333, 0.5329], ["N", 0.5, 0.0, 0.5329], ["N", 0.6667, 0.3333, 0.5329], ["N", 0.8333, 0.6667, 0.5329], ["N", 0.8333, 0.1667, 0.5329], ["Ga", 0.0, 0.5, 0.4909], ["Ga", 0.1667, 0.8333, 0.4909], ["Ga", 0.0, 0.0, 0.4909], ["Ga", 0.1667, 0.3333, 0.4909], ["Ga", 0.3333, 0.6667, 0.4909], ["Ga", 0.3333, 0.1667, 0.4909], ["Ga", 0.5, 0.5, 0.4909], ["Ga", 0.6667, 0.8333, 0.4909], ["Ga", 0.5, 0.0, 0.4909], ["Ga", 0.6667, 0.3333, 0.4909], ["Ga", 0.8333, 0.6667, 0.4909], ["Ga", 0.8333, 0.1667, 0.4909], ["N", 0.1667, 0.6667, 0.4771], ["N", 0.3333, 1.0, 0.4771], ["N", 0.1667, 0.1667, 0.4771], ["N", 0.3333, 0.5, 0.4771], ["N", 0.5, 0.8333, 0.4771], ["N", 0.5, 0.3333, 0.4771], ["N", 0.6667, 0.6667, 0.4771], ["N", 0.8333, 1.0, 0.4771], ["N", 0.6667, 0.1667, 0.4771], ["N", 0.8333, 0.5, 0.4771], ["N", 0.0, 0.8333, 0.4771], ["N", 1.0, 0.3333, 0.4771], ["Ga", 0.1667, 0.6667, 0.4351], ["Ga", 0.3333, 1.0, 0.4351], ["Ga", 0.1667, 0.1667, 0.4351], ["Ga", 0.3333, 0.5, 0.4351], ["Ga", 0.5, 0.8333, 0.4351], ["Ga", 0.5, 0.3333, 0.4351], ["Ga", 0.6667, 0.6667, 0.4351], ["Ga", 0.8333, 1.0, 0.4351], ["Ga", 0.6667, 0.1667, 0.4351], ["Ga", 0.8333, 0.5, 0.4351], ["Ga", 0.0, 0.8333, 0.4351], ["Ga", 1.0, 0.3333, 0.4351], ["N", 0.0, 0.5, 0.4214], ["N", 0.1667, 0.8333, 0.4214], ["N", 0.0, 0.0, 0.4214], ["N", 0.1667, 0.3333, 0.4214], ["N", 0.3333, 0.6667, 0.4214], ["N", 0.3333, 0.1667, 0.4214], ["N", 0.5, 0.5, 0.4214], ["N", 0.6667, 0.8333, 0.4214], ["N", 0.5, 0.0, 0.4214], ["N", 0.6667, 0.3333, 0.4214], ["N", 0.8333, 0.6667, 0.4214], ["N", 0.8333, 0.1667, 0.4214], ["Ga", 0.0, 0.5, 0.3793], ["Ga", 0.1667, 0.8333, 0.3793], ["Ga", 0.0, 0.0, 0.3793], ["Ga", 0.1667, 0.3333, 0.3793], ["Ga", 0.3333, 0.6667, 0.3793], ["Ga", 0.3333, 0.1667, 0.3793], ["Ga", 0.5, 0.5, 0.3793], ["Ga", 0.6667, 0.8333, 0.3793], ["Ga", 0.5, 0.0, 0.3793], ["Ga", 0.6667, 0.3333, 0.3793], ["Ga", 0.8333, 0.6667, 0.3793], ["Ga", 0.8333, 0.1667, 0.3793], ["N", 0.1667, 0.6667, 0.3656], ["N", 0.3333, 1.0, 0.3656], ["N", 0.1667, 0.1667, 0.3656], ["N", 0.3333, 0.5, 0.3656], ["N", 0.5, 0.8333, 0.3656], ["N", 0.5, 0.3333, 0.3656], ["N", 0.6667, 0.6667, 0.3656], ["N", 0.8333, 1.0, 0.3656], ["N", 0.6667, 0.1667, 0.3656], ["N", 0.8333, 0.5, 0.3656], ["N", 0.0, 0.8333, 0.3656], ["N", 1.0, 0.3333, 0.3656], ["H", 0.3333, 1.0, 0.3437], ["H", 0.1667, 0.1667, 0.3437], ["H", 0.3333, 0.5, 0.3437], ["H", 0.5, 0.8333, 0.3437], ["H", 0.6667, 0.6667, 0.3437], ["H", 0.6667, 0.1667, 0.3437], ["H", 0.8333, 0.5, 0.3437], ["H", 0.0, 0.8333, 0.3437], ["H", 1.0, 0.3333, 0.3437], ["Ga", 0.9975, 0.497, 0.0009], ["Ga", 0.1704, 0.8291, 0.9995], ["Ga", 0.0027, 0.9974, 0.0006], ["Ga", 0.1641, 0.3311, 0.0005], ["Ga", 0.3303, 0.6662, 0.0005], ["Ga", 0.3352, 0.1676, 0.9988], ["Ga", 0.4997, 0.5009, 0.0012], ["Ga", 0.6642, 0.8333, 0.0008], ["Ga", 0.5008, 0.999, 0.0004], ["Ga", 0.6643, 0.3339, 0.999], ["Ga", 0.831, 0.6659, 0.9989], ["Ga", 0.8321, 0.166, 0.0005], ["N", 0.1628, 0.6628, 0.0151], ["N", 0.3338, 0.0003, 0.0128], ["N", 0.1682, 0.1648, 0.0136], ["N", 0.3315, 0.4981, 0.0133], ["N", 0.4976, 0.8311, 0.0146], ["N", 0.499, 0.3338, 0.0141], ["N", 0.6665, 0.6672, 0.0138], ["N", 0.8353, 0.9991, 0.0136], ["N", 0.6673, 0.1691, 0.0135], ["N", 0.8315, 0.5001, 0.0132], ["N", 0.0014, 0.8308, 0.0129], ["N", 0.9979, 0.3317, 0.0142], ["Ga", 0.166, 0.6663, 0.0561], ["Ga", 0.3333, 0.0002, 0.0552], ["Ga", 0.1674, 0.1664, 0.0555], ["Ga", 0.333, 0.4999, 0.0556], ["Ga", 0.4995, 0.8329, 0.056], ["Ga", 0.4999, 0.3331, 0.0557], ["Ga", 0.6671, 0.6669, 0.0557], ["Ga", 0.8338, 1.0, 0.0557], ["Ga", 0.6669, 0.1676, 0.0555], ["Ga", 0.8329, 0.5001, 0.0553], ["Ga", 0.0002, 0.8326, 0.0552], ["Ga", 0.9997, 0.3333, 0.0559], ["N", 0.0, 0.5, 0.0695], ["N", 0.1667, 0.8333, 0.0695], ["N", 0.0, 0.0, 0.0695], ["N", 0.1667, 0.3333, 0.0695], ["N", 0.3333, 0.6667, 0.0695], ["N", 0.3333, 0.1667, 0.0695], ["N", 0.5, 0.5, 0.0695], ["N", 0.6667, 0.8333, 0.0695], ["N", 0.5, 0.0, 0.0695], ["N", 0.6667, 0.3333, 0.0695], ["N", 0.8333, 0.6667, 0.0695], ["N", 0.8333, 0.1667, 0.0695], ["Ga", 0.0, 0.5, 0.1115], ["Ga", 0.1667, 0.8333, 0.1115], ["Ga", 0.0, 0.0, 0.1115], ["Ga", 0.1667, 0.3333, 0.1115], ["Ga", 0.3333, 0.6667, 0.1115], ["Ga", 0.3333, 0.1667, 0.1115], ["Ga", 0.5, 0.5, 0.1115], ["Ga", 0.6667, 0.8333, 0.1115], ["Ga", 0.5, 0.0, 0.1115], ["Ga", 0.6667, 0.3333, 0.1115], ["Ga", 0.8333, 0.6667, 0.1115], ["Ga", 0.8333, 0.1667, 0.1115], ["N", 0.1667, 0.6667, 0.1253], ["N", 0.3333, 1.0, 0.1253], ["N", 0.1667, 0.1667, 0.1253], ["N", 0.3333, 0.5, 0.1253], ["N", 0.5, 0.8333, 0.1253], ["N", 0.5, 0.3333, 0.1253], ["N", 0.6667, 0.6667, 0.1253], ["N", 0.8333, 1.0, 0.1253], ["N", 0.6667, 0.1667, 0.1253], ["N", 0.8333, 0.5, 0.1253], ["N", 0.0, 0.8333, 0.1253], ["N", 1.0, 0.3333, 0.1253], ["Ga", 0.1667, 0.6667, 0.1673], ["Ga", 0.3333, 1.0, 0.1673], ["Ga", 0.1667, 0.1667, 0.1673], ["Ga", 0.3333, 0.5, 0.1673], ["Ga", 0.5, 0.8333, 0.1673], ["Ga", 0.5, 0.3333, 0.1673], ["Ga", 0.6667, 0.6667, 0.1673], ["Ga", 0.8333, 1.0, 0.1673], ["Ga", 0.6667, 0.1667, 0.1673], ["Ga", 0.8333, 0.5, 0.1673], ["Ga", 0.0, 0.8333, 0.1673], ["Ga", 1.0, 0.3333, 0.1673], ["N", 0.0, 0.5, 0.181], ["N", 0.1667, 0.8333, 0.181], ["N", 0.0, 0.0, 0.181], ["N", 0.1667, 0.3333, 0.181], ["N", 0.3333, 0.6667, 0.181], ["N", 0.3333, 0.1667, 0.181], ["N", 0.5, 0.5, 0.181], ["N", 0.6667, 0.8333, 0.181], ["N", 0.5, 0.0, 0.181], ["N", 0.6667, 0.3333, 0.181], ["N", 0.8333, 0.6667, 0.181], ["N", 0.8333, 0.1667, 0.181], ["Ga", 0.0, 0.5, 0.223], ["Ga", 0.1667, 0.8333, 0.223], ["Ga", 0.0, 0.0, 0.223], ["Ga", 0.1667, 0.3333, 0.223], ["Ga", 0.3333, 0.6667, 0.223], ["Ga", 0.3333, 0.1667, 0.223], ["Ga", 0.5, 0.5, 0.223], ["Ga", 0.6667, 0.8333, 0.223], ["Ga", 0.5, 0.0, 0.223], ["Ga", 0.6667, 0.3333, 0.223], ["Ga", 0.8333, 0.6667, 0.223], ["Ga", 0.8333, 0.1667, 0.223], ["N", 0.1667, 0.6667, 0.2368], ["N", 0.3333, 1.0, 0.2368], ["N", 0.1667, 0.1667, 0.2368], ["N", 0.3333, 0.5, 0.2368], ["N", 0.5, 0.8333, 0.2368], ["N", 0.5, 0.3333, 0.2368], ["N", 0.6667, 0.6667, 0.2368], ["N", 0.8333, 1.0, 0.2368], ["N", 0.6667, 0.1667, 0.2368], ["N", 0.8333, 0.5, 0.2368], ["N", 0.0, 0.8333, 0.2368], ["N", 1.0, 0.3333, 0.2368], ["H", 0.3333, 1.0, 0.2587], ["H", 0.1667, 0.1667, 0.2587], ["H", 0.3333, 0.5, 0.2587], ["H", 0.5, 0.8333, 0.2587], ["H", 0.6667, 0.6667, 0.2587], ["H", 0.6667, 0.1667, 0.2587], ["H", 0.8333, 0.5, 0.2587], ["H", 0.0, 0.8333, 0.2587], ["H", 1.0, 0.3333, 0.2587], ["O", 0.1356, 0.8858, 0.8289], ["Ta", 0.1655, 0.1701, 0.6678], ["Ta", 0.8224, 0.9775, 0.7711], ["Ta", 0.2748, 0.9782, 0.7246], ["Ta", 0.163, 0.6502, 0.6692], ["O", 0.5158, 0.03, 0.6426], ["O", 0.2104, 0.3411, 0.7521], ["O", 0.0046, 0.6627, 0.9189], ["O", 0.3894, 0.5384, 0.8682], ["O", 0.0246, 0.4399, 0.7368], ["O", 0.1827, 0.3185, 0.6431], ["Mg", 0.3389, 0.5113, 0.667], ["O", 0.527, 0.9944, 0.9623], ["O", 0.1271, 0.3382, 0.85], ["Ta", 0.6777, 0.3232, 0.827], ["Mg", 0.3549, 0.7015, 0.8825], ["Mg", 0.0399, 0.2709, 0.7284], ["O", 0.6891, 0.0461, 0.6949], ["O", 0.8077, 0.1695, 0.6404], ["Ta", 0.5581, 0.5229, 0.8779], ["O", 0.7092, 0.4964, 0.8046], ["O", 0.5799, 0.1616, 0.8526], ["O", 0.3437, 0.3259, 0.6855], ["O", 0.1224, 0.2901, 0.9624], ["O", 0.6848, 0.9086, 0.8034], ["Mg", 0.8421, 0.9907, 0.707], ["O", 0.3021, 0.6491, 0.6418], ["O", 0.2893, 0.6516, 0.9627], ["O", 0.3623, 0.2, 0.9595], ["O", 0.3657, 0.4055, 0.8081], ["O", 0.9565, 0.1129, 0.7975], ["Ta", 0.2601, 0.5022, 0.8299], ["O", 0.5139, 0.1843, 0.685], ["Mg", 0.4371, 0.7953, 0.7151], ["O", 0.5206, 0.8475, 0.9086], ["O", 0.918, 0.8605, 0.7917], ["O", 0.6566, 0.3582, 0.96], ["O", 0.6342, 0.6861, 0.7757], ["O", 0.515, 0.6775, 0.6897], ["O", 0.2354, 0.6421, 0.8454], ["Mg", 0.8201, 0.508, 0.9365], ["O", 0.7165, 0.9956, 0.8617], ["Ta", 0.5083, 0.3373, 0.6682], ["Mg", 0.2759, 0.8313, 0.8324], ["Mg", 0.0085, 0.8155, 0.9424], ["O", 0.6296, 0.9184, 0.7522], ["O", 0.3907, 0.8875, 0.8677], ["O", 0.6571, 0.8322, 0.9613], ["O", 0.3028, 0.14, 0.7446], ["Ta", 0.495, 0.3585, 0.9388], ["O", 0.5127, 0.5111, 0.9604], ["O", 0.9846, 0.4871, 0.9603], ["Ta", 0.1382, 0.6277, 0.939], ["Ta", 0.5688, 0.5534, 0.8028], ["O", 0.2138, 0.1363, 0.8002], ["O", 0.6576, 0.5029, 0.6844], ["O", 0.3717, 0.6914, 0.7521], ["Mg", 0.7362, 0.8533, 0.8396], ["O", 0.5036, 0.4041, 0.7667], ["O", 0.604, 0.2315, 0.7937], ["O", 0.6552, 0.3376, 0.6405], ["O", 0.9446, 0.9734, 0.8501], ["Mg", 0.6703, 0.6883, 0.9399], ["Ta", 0.6408, 0.9712, 0.9361], ["Mg", 0.9304, 0.7686, 0.7547], ["Ta", 0.0527, 0.983, 0.8176], ["O", 0.2005, 0.0185, 0.6879], ["O", 0.1622, 0.826, 0.6431], ["O", 0.8425, 0.5691, 0.7455], ["O", 0.8295, 0.6703, 0.6422], ["O", 0.6493, 0.454, 0.9116], ["O", 0.401, 0.8756, 0.7996], ["O", 0.0102, 0.5298, 0.6408], ["Ta", 0.8823, 0.4599, 0.7209], ["O", 0.4418, 0.9812, 0.7317], ["O", 0.8106, 0.3441, 0.6845], ["O", 0.6576, 0.7999, 0.6396], ["O", 0.1289, 0.8407, 0.7435], ["O", 0.1399, 0.4585, 0.7983], ["O", 0.3448, 0.1791, 0.642], ["Mg", 0.9069, 0.0731, 0.8797], ["O", 0.2019, 0.5631, 0.9081], ["O", 0.9868, 0.6172, 0.6906], ["O", 0.162, 0.8055, 0.9603], ["O", 0.6377, 0.6474, 0.8407], ["Mg", 0.3353, 0.9894, 0.661], ["O", 0.5028, 0.4998, 0.6427], ["Ta", 0.6642, 0.6881, 0.6687], ["O", 0.8306, 0.1416, 0.9606], ["Mg", 0.2013, 0.5192, 0.7589], ["O", 0.8262, 0.6752, 0.959], ["O", 0.4413, 0.6515, 0.8108], ["O", 0.3961, 0.3779, 0.9062], ["Mg", 0.9952, 0.8332, 0.6637], ["O", 0.1993, 0.5329, 0.6905], ["Mg", 0.8355, 0.505, 0.659], ["Ta", 0.3126, 0.2767, 0.772], ["O", 0.8289, 0.8268, 0.6854], ["O", 0.8232, 0.9977, 0.9182], ["O", 0.8791, 0.903, 0.7407], ["Mg", 0.2187, 0.3906, 0.8917], ["O", 0.0614, 0.2092, 0.9053], ["O", 0.8615, 0.1284, 0.744], ["O", 0.8502, 0.3402, 0.829], ["O", 0.0361, 0.1573, 0.6949], ["Mg", 0.9822, 0.2853, 0.8163], ["Ta", 0.9866, 0.1368, 0.9416], ["Mg", 0.6747, 0.3941, 0.766], ["O", 0.7256, 0.3008, 0.7369], ["Mg", 0.6549, 0.0986, 0.7368], ["O", 0.0422, 0.0177, 0.6424], ["Ta", 0.496, 0.8009, 0.7831], ["Ta", 0.6806, 0.1618, 0.6672], ["O", 0.6532, 0.1207, 0.9104], ["Ta", 0.5753, 0.0246, 0.8755], ["O", 0.2904, 0.8247, 0.6905], ["O", 0.5888, 0.4016, 0.8545], ["O", 0.0138, 0.9929, 0.9588], ["O", 0.6631, 0.6856, 0.8984]]}, "definitions": "The barrier for holes is the channel's valence edge less the insulator's, and that for electrons is the insulator's conduction edge less the channel's. By our own rule, the glass's valence edge passes over one filled level for every 20 anions, which in oxides usually puts it 0.2 to 0.7 eV under the highest, and with nitrogen can put it further. Its conduction edge passes over up to as many empty levels that are spread over fewer than ten atoms.", "run_times": ["r²SCAN and HSE06 on the channel's crystal (4 atoms): 11 s on 16 vCPUs (Intel Xeon).", "melt, quench and vibrations of the glass with PET-MAD, 6 runs (110 atoms): 1,496 to 3,610 s each on 4 vCPUs (AMD EPYC).", "r²SCAN relaxation of the glass in the DFT code, 6 runs (110 atoms): 138 to 618 s each on 16 vCPUs (AMD EPYC, Intel Xeon).", "levels of the glass in the DFT code, once with HSE06 and twice with dielectric-dependent PBE0, 6 runs (110 atoms): 251 to 332 s each on 16 vCPUs (AMD EPYC).", "melt and quench of the insulator on the channel with PET-MAD, 10 runs (287 atoms): 865 to 2,261 s each on 16 vCPUs (AMD EPYC, Intel Xeon).", "r²SCAN relaxation of the stack in the DFT code, 10 runs (377 atoms): 308 to 998 s each on 16 vCPUs (AMD EPYC, Intel Xeon)."]}